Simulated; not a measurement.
{"title": "SiH₂Cl* → SiH₂* + Cl*, at the two atoms of one dimer (Ge–SiH₂Cl and Ge–Cl) on Si(001)-2×1", "sort": "decomposition of an adsorbed fragment", "process": "epitaxy on Si from the vapour, or its doping, pretreatment or contamination", "equation": "SiH₂Cl* → SiH₂* + Cl*", "surface": "Si(001)-2×1: rows of dimers, eight to a cell. It is clean but for the reacting site. The site is the two atoms of one dimer (Ge and Ge), of which the first bears SiH₂Cl and the second Cl. In the equation, * marks a group on the surface.", "series": [{"series": "decomposition of an adsorbed fragment, as the site's atoms change (reaction: SiH₂Cl* → SiH₂* + Cl*; crystal: Si; face: (001)-2×1; cover of the other sites: none; site: the two atoms of one dimer; other atom's group: Cl)", "what_changes": "the site's atoms", "here": "at the two atoms of one dimer (Ge–SiH₂Cl and Ge–Cl)"}, {"series": "decomposition of an adsorbed fragment, as the reaction changes (crystal: Si; face: (001)-2×1; cover of the other sites: none; other atom's group: Cl; at the two atoms of one dimer (Ge–SiH₂Cl and Ge–Cl))", "what_changes": "the reaction", "here": "SiH₂Cl* → SiH₂* + Cl*"}], "method": {"slab": "The slab has 7 atomic layers, and was built at the bulk's r²SCAN+rVV10 lattice constants. Its lowest two layers are held, as is the underside's ending of H. The top's reconstruction and cover were chosen, and weren't tested against others. For this record DFT relaxed all but the 64 held atoms of the slab's 149 (Ge₂Si₁₁₁H₃₄Cl₂), in a periodic cell of 15.37 by 15.37 Å at 90° (2.36 nm²) that is 25 Å high.", "dft": "Plane-wave PAW DFT in our DFT code, with a cutoff of 510 eV (around which the plane waves fade out), the single k-point (0.25, 0.25), Gaussian smearing of 0.02 eV and a dipole correction. Structures were converged on r²SCAN+rVV10's own forces, to 0.03 eV/Å unless a doubt says otherwise, by our optimiser, in which a learned potential only chooses the next point. Each energy is then a single point with a search for lower electronic states, magnetic ones included. The values in HSE06-D3(BJ), rev-vdW-DF2 and RPBE are such single points on r²SCAN+rVV10's structures, and not those methods' own minima or saddles. RPBE has no dispersion term, so can put a state that dispersion binds, as it does a large adsorbed molecule, far too high.", "search": "Paths were searched with the potential PET-MAD (PET-MAD-S 1.6, learned from r²SCAN without spin), with D3(BJ) added. From 13 choices of reacting atoms it relaxed 103 poses with the bonds half made, tried to climb from 16 of them to saddles, and drove the bonds from 10 other starts, and found 7 paths, repeats included. The choices were of these sorts: the group's Cl moves to a surface Si atom that is two bonds from its site, and its Si atom bonds to a surface Ge atom that is bonded to its site; the group's Cl moves to a surface Si atom that is two bonds from its site, and its Si atom bonds to a surface Si atom that is two bonds from its site; the group's Cl moves to a surface Si atom that is two bonds from its site, and its Si atom bonds to a surface Si atom that is three or more bonds from its site; the group's Cl moves to a surface Si atom that is three or more bonds from its site, and its Si atom bonds to a surface Ge atom that is bonded to its site; the group's Cl moves to a surface Si atom that is three or more bonds from its site, and its Si atom bonds to a surface Si atom that is two bonds from its site; the group's Cl moves to a surface Si atom that is three or more bonds from its site, and its Si atom bonds to a surface Si atom that is three or more bonds from its site. 2 of the lowest paths were then tried in DFT. The record gives one that runs downhill from the gas if there is one, and otherwise the lowest, preferring those without side reactions. Each saddle has a negative curvature in DFT, and was followed down on both sides. A lower path, or another reaction altogether, may exist.", "zero_point_terms": "They are harmonic, from the vibrations of 13 atoms at and around the reacting bonds, with all the others held. Each is for r²SCAN+rVV10's own states, and needn't suit a method whose value is between others.", "warnings": "The optimiser's points go through the program's interface for dynamics, which can warn of a trajectory's energy whenever the search jumps to an unrelated structure. A real change of electronic state at a given structure shows against its single point, and is then listed as a doubt."}, "known_errors": ["This sort of step missed our check against measurements. Against a barrier that we estimated from the measured lifetime of SiH₃ on Si(001) and an assumed prefactor, with zero-point terms added and the lowest of our mechanisms, r²SCAN+rVV10 was 0.34 eV too low (36% of its size). On the same structures the error was 0.34 eV (37%) in HSE06-D3(BJ), 0.53 eV (56%) in rev-vdW-DF2, 0.40 eV (43%) in RPBE.", "In 94 random steps of this kind, a second search with two to four times the tries found a path more than 0.1 eV lower, or one with no barrier, in 6, where barriers averaged 1.0 eV. Six slower ones hadn't ended, and neither search can find a mechanism that wasn't among its routes.", "On our structures, mostly of non-metals, VASP's single points repeated 133 of r²SCAN+rVV10's barriers to 0.008 eV on average (1% of their mean size), and 159 reaction energies to 0.012 eV (1%). A finer k-mesh moved such values by under 0.01 eV on average (under 1%), and by 0.17 eV at most.", "Energies are electronic ones, extrapolated to no smearing, with no zero-point, thermal or entropy terms and no spin–orbit coupling. They hold for this slab and coverage, and the slab's size wasn't varied for this case."], "doubts": ["Some of these results are doubtful; see the notes after them."], "reacting_bonds": {"site_and_mechanism": "the group's Cl moves to a surface Si atom that is three or more bonds from its site, and its Si atom bonds to a surface Si atom that is two bonds from its site", "bonds_to_form": ["Cl147–Si10", "Si146–Si15"], "bonds_to_break": ["Si146–Cl147"]}, "outcome": "One saddle was found on the path.", "values": [{"quantity": "barrier", "definition": "The energy of the saddle less that of the surface before the step.", "eV": {"r²SCAN+rVV10": 0.54, "HSE06-D3(BJ)": 0.52, "rev-vdW-DF2": 0.46, "RPBE": 0.7}, "agreement": "The slab's 3 methods with dispersion span 0.08 eV, or 15% of r²SCAN+rVV10's value.", "zero_point_term_to_add_eV": {"r²SCAN+rVV10": -0.02}}, {"quantity": "reverse barrier", "definition": "The energy of the saddle less that of the path's end.", "eV": {"r²SCAN+rVV10": 1.18, "HSE06-D3(BJ)": 1.06, "rev-vdW-DF2": 0.79, "RPBE": 0.98}, "agreement": "The slab's 3 methods with dispersion span 0.39 eV, or 33% of r²SCAN+rVV10's value.", "zero_point_term_to_add_eV": {"r²SCAN+rVV10": -0.02}}, {"quantity": "reaction energy", "definition": "The energy of the path's end less that of the surface before the step. It's negative where the step releases energy. The product is the minimum in which this path ends, relaxed again from a start with unpaired spins, and may not be the lowest.", "eV": {"r²SCAN+rVV10": -0.64, "HSE06-D3(BJ)": -0.53, "rev-vdW-DF2": -0.34, "RPBE": -0.28}, "agreement": "The slab's 3 methods with dispersion agree on the sign, and span 0.30 eV, or 47% of r²SCAN+rVV10's value. RPBE, without dispersion, has the same sign as r²SCAN+rVV10.", "zero_point_term_to_add_eV": {"r²SCAN+rVV10": 0.0}}, {"quantity": "reaction energy to the lowest product found", "definition": "The same equation's energy, to the lowest product of a separate search over sites and conformers, which a learned potential proposed and DFT relaxed. No path to that product was calculated. This case's series take this value. Its route or site, before it relaxed: the group's Cl moves to a surface Si atom that is three or more bonds from its site, and its Si atom bonds to a surface Si atom that is two bonds from its site. In it Si7 is bonded to Si23, Si19, Si146 and Si8; Si8 is bonded to Cl147, Si24, Si20 and Si7; Si146 is bonded to H148, H149, Si7 and Ge11; Cl147 is bonded to Si8.", "eV": {"r²SCAN+rVV10": -0.82, "HSE06-D3(BJ)": -0.78, "rev-vdW-DF2": -0.72, "RPBE": -0.67}, "agreement": "The slab's 3 methods with dispersion agree on the sign, and span 0.10 eV, or 12% of r²SCAN+rVV10's value. RPBE, without dispersion, has the same sign as r²SCAN+rVV10."}], "rate_constants": {"about": "log₁₀ of rates in s⁻¹ over one saddle at one site, by harmonic transition-state theory. Each takes its method's energies, and r²SCAN+rVV10's quantum vibrations of the atoms that the zero-point terms cover, with those under 50 cm⁻¹ raised to that. The spread is that of the methods with dispersion. It isn't the whole error, since tunnelling, other paths, anharmonic motion and the other atoms' entropy are left out. None is given where a barrier is too low for the theory, or from a molecule that the method binds by under 3kT. They haven't been checked against measurements, and aren't rates of growth or etching.", "tables": [{"of": "From the surface before the step over the saddle.", "rates": [{"celsius": 400, "log10_per_second": {"r²SCAN+rVV10": 7.8, "HSE06-D3(BJ)": 7.9, "rev-vdW-DF2": 8.4, "RPBE": 6.6}, "spread_in_decades": 0.6}, {"celsius": 600, "log10_per_second": {"r²SCAN+rVV10": 8.7, "HSE06-D3(BJ)": 8.8, "rev-vdW-DF2": 9.2, "RPBE": 7.8}, "spread_in_decades": 0.5}, {"celsius": 800, "log10_per_second": {"r²SCAN+rVV10": 9.3, "HSE06-D3(BJ)": 9.3, "rev-vdW-DF2": 9.7, "RPBE": 8.5}, "spread_in_decades": 0.4}, {"celsius": 1000, "log10_per_second": {"r²SCAN+rVV10": 9.6, "HSE06-D3(BJ)": 9.7, "rev-vdW-DF2": 10.0, "RPBE": 9.0}, "spread_in_decades": 0.4}]}, {"of": "Backwards from the path's end over the saddle.", "rates": [{"celsius": 400, "log10_per_second": {"r²SCAN+rVV10": 3.8, "HSE06-D3(BJ)": 4.8, "rev-vdW-DF2": 6.7, "RPBE": 5.4}, "spread_in_decades": 2.9}, {"celsius": 600, "log10_per_second": {"r²SCAN+rVV10": 5.9, "HSE06-D3(BJ)": 6.6, "rev-vdW-DF2": 8.1, "RPBE": 7.0}, "spread_in_decades": 2.2}, {"celsius": 800, "log10_per_second": {"r²SCAN+rVV10": 7.1, "HSE06-D3(BJ)": 7.7, "rev-vdW-DF2": 9.0, "RPBE": 8.1}, "spread_in_decades": 1.9}, {"celsius": 1000, "log10_per_second": {"r²SCAN+rVV10": 8.0, "HSE06-D3(BJ)": 8.5, "rev-vdW-DF2": 9.5, "RPBE": 8.8}, "spread_in_decades": 1.5}]}]}, "notes": ["The search met a form of the surface 0.04 eV below the one that it began from, and energies count from the lower. A state that doesn't share that form may be too high by about as much.", "HSE06-D3(BJ)'s values are less sure, since the program warned of the surface before the step, the saddle and the path's end (dispersion reference change)."], "states": {"about": "All of these are r²SCAN+rVV10's, unless a key names another method. An atom's number is its place in the cell, and a bonded neighbour is any atom within about 1.3 times the sum of the covalent radii, which at a saddle can be a mere contact. Energies count from the surface before the step, with any arriving gas far away. An imaginary wavenumber is from DFT's curvature along a direction that the optimiser's model gave, so its size is a lower limit. Stiff vibrations are the harmonic ones above 1300 cm⁻¹, of the atoms around the reacting bonds alone. Bader's charges are left out where their basins were doubtful, and on a slab with covalent bonds between like atoms, where their signs can mislead. Löwdin's are on another scale, and are too positive by the electrons that their orbitals miss, as their mean shows. Atoms' moments are Hirshfeld's. A slab's gap and edges are those of the whole thin slab at its k-points, surface states and underside included, so they aren't the material's own. Those points omit Γ, so they can overstate even the slab's gap, and serve only to compare states. The dipole is the whole cell's, and is positive where its positive end is on top.", "in_order": [{"state": "the surface before the step", "is": "a minimum", "energy_eV": 0.0, "lengths_Å": {"Cl147–Si10": 3.55, "Si146–Si15": 4.88, "Si146–Cl147": 2.08}, "stiff_vibrations_per_cm": [2223, 2242], "bonded_neighbours_Å": {"Si10": "Si26 2.33, Si22 2.33, Si9 2.34", "Si15": "Si31 2.32, Si16 2.33, Si27 2.33", "Si146": "H149 1.48, H148 1.48, Cl147 2.08, Ge11 2.36", "Cl147": "Si146 2.08"}, "loewdin_charges_e": {"Si10": 0.25, "Si15": 0.23, "Si146": 0.68, "Cl147": -0.25, "mean of all atoms": 0.04}, "gap_eV": {"r²SCAN+rVV10": 0.65, "HSE06-D3(BJ)": 1.03}, "band_edges_from_the_vacuum_eV": {"r²SCAN+rVV10": {"highest_filled": -5.41, "lowest_empty": -4.76}, "HSE06-D3(BJ)": {"highest_filled": -5.59, "lowest_empty": -4.55}}, "dipole_e_Å": -0.4}, {"state": "the path's start", "is": "a minimum", "energy_eV": 0.01, "lengths_Å": {"Cl147–Si10": 3.56, "Si146–Si15": 4.47, "Si146–Cl147": 2.08}}, {"state": "the saddle", "is": "a saddle", "energy_eV": 0.54, "lengths_Å": {"Cl147–Si10": 2.29, "Si146–Si15": 3.05, "Si146–Cl147": 2.5}, "angles_deg": {"Si146–Cl147–Si10": 114, "Cl147–Si146–Si15": 154}, "imaginary_wavenumber_per_cm": 176, "stiff_vibrations_per_cm": [2198, 2242], "bonded_neighbours_Å": {"Si10": "Cl147 2.29, Si22 2.35, Si26 2.35, Si9 2.49", "Si15": "Si16 2.36, Si27 2.38, Si31 2.40", "Si146": "H149 1.48, H148 1.48, Ge11 2.41, Cl147 2.50", "Cl147": "Si10 2.29, Si146 2.50"}, "loewdin_charges_e": {"Si10": 0.3, "Si15": -0.14, "Si146": 0.55, "Cl147": -0.17, "mean of all atoms": 0.04}, "gap_eV": {"r²SCAN+rVV10": 0.54, "HSE06-D3(BJ)": 0.9}, "dipole_e_Å": -0.32}, {"state": "the path's end", "is": "a minimum", "energy_eV": -0.64, "lengths_Å": {"Cl147–Si10": 2.08, "Si146–Si15": 2.4, "Si146–Cl147": 4.25}, "stiff_vibrations_per_cm": [2171, 2196], "bonded_neighbours_Å": {"Si10": "Cl147 2.08, Si22 2.36, Si26 2.36, Si9 2.40", "Si15": "Si27 2.35, Si16 2.39, Si146 2.40, Si31 2.40", "Si146": "H148 1.49, H149 1.49, Si15 2.40, Ge11 2.46", "Cl147": "Si10 2.08"}, "loewdin_charges_e": {"Si10": 0.38, "Si15": 0.02, "Si146": 0.39, "Cl147": -0.23, "mean of all atoms": 0.04}, "moments_muB": {"cell": 0.0, "Si16": -0.58, "Si9": 0.57}, "gap_eV": {"r²SCAN+rVV10": 0.66, "HSE06-D3(BJ)": 0.99}, "dipole_e_Å": -0.4}]}, "structures": {"about": "Positions in Å of the reacting groups and the atoms that hold them, with the vacuum along +z. The slab is periodic in its plane, so two bonded atoms may be printed a cell apart. The minima and saddles are r²SCAN+rVV10's.", "the path's start": "Si9 0.64 7.68 15.28; Si10 2.87 7.69 14.55; Ge11 8.23 7.69 15.00; Si15 8.29 11.53 15.24; Si16 10.50 11.59 14.54; Si22 3.73 5.66 13.79; Si26 3.74 9.72 13.80; Si27 7.79 9.70 13.78; Si31 7.78 13.35 13.81; Si146 7.39 7.61 17.21; Cl147 5.37 7.17 17.03; H148 8.01 6.54 18.02; H149 7.49 8.92 17.91", "the saddle": "Si9 0.78 7.70 15.39; Si10 3.20 7.70 14.84; Ge11 8.10 7.78 14.91; Si15 8.25 11.35 15.18; Si16 10.52 11.57 14.55; Si22 3.72 5.68 13.76; Si26 3.75 9.70 13.75; Si27 7.82 9.70 13.52; Si31 7.73 13.29 13.87; Si146 6.66 9.04 16.37; Cl147 4.60 7.64 16.64; H148 6.75 9.24 17.84; H149 5.75 9.98 15.68", "the path's end": "Si9 0.81 7.69 14.95; Si10 3.21 7.68 14.94; Ge11 8.28 7.87 15.06; Si15 8.44 11.31 14.99; Si16 10.82 11.51 14.93; Si22 3.73 5.69 13.79; Si26 3.77 9.67 13.80; Si27 7.86 9.61 13.48; Si31 7.75 13.33 13.89; Si146 7.63 9.70 16.56; Cl147 3.93 7.64 16.89; H148 8.07 9.69 17.98; H149 6.14 9.76 16.51"}, "notes_on_the_results": {"doubts": ["A further relaxation, which began with an unpaired electron on each lone dangling bond, lowered the path's end by 0.29 eV in r²SCAN+rVV10, and the values use that form. The way to it wasn't calculated, and any other state with two such bonds may be too high by about as much.", "The program warned of the lowest product in HSE06-D3(BJ) (dispersion reference change)."]}, "run_times": ["relaxations with the learned potential PET-MAD and D3(BJ) (149 atoms): 106 s on 8 vCPUs (AMD EPYC).", "r²SCAN+rVV10 relaxation in our DFT code, with the learned potential PET-MAD choosing the steps, 20 runs (149 to 151 atoms): 63 to 287 s each on 16 vCPUs (AMD EPYC, Intel Xeon).", "r²SCAN+rVV10 single point in our DFT code, with a search for lower electronic states, 24 runs (149 atoms): 131 to 597 s each on 16 vCPUs (AMD EPYC, Intel Xeon).", "search for the step's paths with the learned potential PET-MAD and D3(BJ) (149 atoms): 4,149 s on 16 vCPUs (AMD EPYC).", "r²SCAN+rVV10 search for saddles and their ends in our DFT code, with the learned potential PET-MAD choosing the steps, 2 runs (149 atoms): 810 to 2,180 s each on 16 vCPUs (AMD EPYC, Intel Xeon).", "rev-vdW-DF2 single point in our DFT code, with a search for lower electronic states, 2 runs (149 atoms): 84 to 102 s each on 16 vCPUs (AMD EPYC).", "RPBE single point in our DFT code, with a search for lower electronic states, 2 runs (149 atoms): 88 to 118 s each on 16 vCPUs (AMD EPYC, Intel Xeon).", "HSE06-D3(BJ) single point in our DFT code, with a search for lower electronic states (149 atoms): 27 s on one H100.", "rev-vdW-DF2 single points on 2 structures in our DFT code, with a search for lower electronic states, 2 runs (149 atoms): 355 to 567 s each on 16 vCPUs (Intel Xeon).", "RPBE single points on 2 structures in our DFT code, with a search for lower electronic states, 2 runs (149 atoms): 393 to 893 s each on 16 vCPUs (Intel Xeon).", "HSE06-D3(BJ) single points on 2 structures in our DFT code, with a search for lower electronic states (149 atoms): 1,196 s on 16 vCPUs (AMD EPYC).", "r²SCAN+rVV10 force constants by finite differences in our DFT code, 5 runs (149 atoms): 1,547 to 10,083 s each on 16 vCPUs (Intel Xeon).", "HSE06-D3(BJ) single points on 2 structures in our DFT code, with a search for lower electronic states (149 atoms): 45 s on one H100.", "search for the lowest product with the learned potential PET-MAD and D3(BJ) (149 atoms): 524 s on 16 vCPUs (AMD EPYC).", "HSE06-D3(BJ) single point in our DFT code, with a search for lower electronic states (149 atoms): 1,703 s on 16 vCPUs (Intel Xeon)."]}